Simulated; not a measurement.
{"formula": "MgPdGa6", "space_group": "C2/m", "property": "Bader charges", "method": {"name": "r²SCAN, with Bader's analysis of the density", "program": "our DFT code", "known_error": "In our tests on over 100 crystals, our DFT code's and VASP's mean charges of an element differed by 0.01 e in the median, and by about 0.3 e at most, in perchlorates, where our DFT code's match a calculation with all the electrons."}, "notes": ["Sites are numbered by element in the order of the structure's list, and are given only where an element's atoms differ by 0.05 e or more.", "A Bader charge is not an oxidation state: in a salt it's usually smaller, and in an alloy it also counts how the atoms share the space.", "Our own script averages the atoms' charges, and gives any maximum of the density on a bond between two like atoms of a non-metal or metalloid to those atoms.", "Electrons between the atoms, as in an electride, count as an atom's unless the density has a maximum there."], "values": {"mean_charges_e": {"Mg": 1.57, "Pd": -1.09, "Ga": -0.08}, "charges_of_unlike_sites_e": {"Ga1": 0.04, "Ga2": -0.14}, "mean_basin_volumes_Å3": {"Mg": 6.7, "Pd": 22.6, "Ga": 18.9}}, "structure": {"cell": {"a": 6.283, "b": 8.687, "c": 5.57, "beta": 110.32}, "sites": [["Mg", "2a", 0, 0, 0], ["Pd", "2c", 0, 0, 0.5], ["Ga", "4i", 0.4314, 0, 0.7378], ["Ga", "8j", 0.1578, 0.2512, 0.747]], "relaxed_in": "r²SCAN", "starting_structure": "a calculated one from the Alexandria database"}, "ground_state": {"method": "r²SCAN", "program": "our DFT code", "energy_above_hull_meV_per_atom": 100, "magnetic_order": "none"}, "run_times": {"this_property": ["Our DFT code, r²SCAN single point with Bader charges (8 atoms, 640 k-points): 12 s on 16 vCPUs (AMD EPYC)."]}}